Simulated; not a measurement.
{"formula": "ZnSnSbAs", "space_group": "Cc", "property": "a calculation that gave no result", "of": {"calculation": "a switching path"}, "method": {"name": "a switching path, for the crystal as relaxed in r²SCAN+rVV10", "program": "The DFT code for the ground state"}, "notes": ["The remaining notes are on the crystal's structure and ground state.", "The ground state's two gaps alone don't show whether spin–orbit coupling has inverted the bands.", "With spin–orbit coupling a gap in r²SCAN+rVV10 is usually too narrow, unless the bands are inverted, so it needn't be nearer the real one than the gap without."], "caution": "The crystal's structure or ground state is in some doubt; see the notes after the results.", "structure": {"cell": {"a": 8.575, "b": 8.574, "c": 7.418, "beta": 125.18}, "sites": [["Zn", "4a", 0, 0.1393, 0], ["Sn", "4a", 0.025, 0.3851, 0.5], ["Sb", "4a", 0.1249, 0.1114, 0.7507], ["As", "4a", 0.1498, 0.3632, 0.2494]], "relaxed_in": "r²SCAN+rVV10", "starting_structure": "a calculated one from the Open Quantum Materials Database"}, "ground_state": {"method": "r²SCAN+rVV10", "program": "dft", "energy_above_hull_meV_per_atom": 12, "magnetic_order": "none"}, "notes_on_the_results": {"notes": ["The polarisation would be the change from a reference, a non-polar structure halfway to the reversed crystal, and each one that DFT was given couldn't be relaxed, or changed too far as it relaxed. The search found only far references, which take a large shear, or a shift of over 1.2 Å for some atom or 0.56 Å as a root mean square. A real crystal may well not switch by so long a route. Of six far references that were found, DFT was given only the two that a learned potential, PET-OMat, chose after relaxing each itself. No value here is the potential's.", "The remaining notes are on the crystal's structure and ground state.", "In r²SCAN+rVV10, a gap as narrow as this crystal's is often half the real one, or less."]}, "run_times": {"this_calculation": ["The learned potential PET-OMat, screening of polarisation-switching paths (8 atoms, 6 paths): 30 s on 4 vCPUs (AMD EPYC).", "r²SCAN+rVV10 relaxation, 7 runs (8 atoms): from 31 s (216 k-points, 9 steps) to 64 s (8×8×8 k-mesh, 11 steps) on 16 vCPUs (AMD EPYC), summing to 5.6 min.", "r²SCAN+rVV10 single point, 2 runs (8 atoms): 16 s (8×8×8 k-mesh) and 16 s (486 k-points) on 16 vCPUs (AMD EPYC).", "Together these used 1.7 vCPU-hours."]}}